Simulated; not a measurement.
{"formula": "Na5Np3O12", "space_group": "P-62m", "property": "magnetic ground state among collinear orders", "method": {"name": "r²SCAN+U (U = 1 eV on Np)", "program": "dft", "known_error": "Our tests don't give its error for the magnetic order of a compound of Np or Pu, and it can choose the wrong order, or give one to a crystal that really has none."}, "notes": ["The moments are spins alone, and a site's is that within a sphere whose radius is about 0.4 of its atom's shortest bond.", "A label such as Np2 counts that element's sites, in the structure's order.", "The values with spin–orbit coupling rest on a further run, with no atom moved and the spins started along c. All the others leave it out. A small change in an actinide's spin doesn't show that the coupling matters little.", "The moments on neptunium are the spins alone, without the orbital moment, which opposes the spin and is usually as large or larger. The real moments on neptunium, and their order, may be quite different, or they may vanish.", "With a U, an order of the f orbitals can distort a crystal far more than it really does."], "caution": "Some of these results are doubtful; see the notes after them.", "structure": {"cell": {"a": 9.571, "c": 6.934}, "sites": [["Na", "4h", "1/3", "2/3", 0.2484], ["Na", "6i", 0.2902, 0, 0.2505], ["Np", "3f", 0.6652, 0, 0], ["Np", "3g", 0.6651, 0, 0.5], ["O", "6i", 0.5319, 0, 0.2555], ["O", "6i", 0.799, 0, 0.2557], ["O", "6j", 0.216, 0.442, 0], ["O", "6k", 0.2169, 0.4426, 0.5]], "relaxed_in": "r²SCAN+U (U = 1 eV on Np)", "starting_structure": "a calculated one from the Alexandria database"}, "values": {"magnetic_order": "ferromagnetic", "kind_of_order_is_decided_in_this_method": false, "net_moment_μB_per_formula_unit": 1.0, "magnetisation_T": 0.042, "site_moments_μB": {"Np2": -0.36, "Np1": 0.9, "O3": -0.04}, "spin_polarisation_at_fermi_level_percent": -100, "whole_band_gap_of_the_insulating_spin_eV": 1.78, "with_spin_orbit": {"sizes_of_spin_moments_μB": {"Np": {"from": 0.29, "to": 0.82}}, "net_spin_moment_μB_per_formula_unit": 0.97}, "without_it_on_the_same_k_points": {"sizes_of_spin_moments_μB": {"Np": {"from": 0.36, "to": 0.9}}, "net_spin_moment_μB_per_formula_unit": 1.0}, "list_of_orders": [{"order": "the ground state's order (spins opposed in all of the Np–Np pairs at 3.47 Å, none at 5.51 Å and none at 5.55 Å)", "energy_meV_per_magnetic_atom": -10.1}, {"order": "spins opposed in all of the Np–Np pairs at 3.47 Å, 1/3 at 5.51 Å and 2/3 at 5.55 Å", "energy_meV_per_magnetic_atom": -7.9}, {"order": "spins opposed in all of the Np–Np pairs at 3.47 Å, 2/3 at 5.51 Å and none at 5.55 Å", "energy_meV_per_magnetic_atom": -6.5}, {"order": "spins opposed in all of the Np–Np pairs at 3.47 Å, 2/3 at 5.51 Å and 2/3 at 5.55 Å", "energy_meV_per_magnetic_atom": -5.9}, {"order": "parallel spins", "energy_meV_per_magnetic_atom": 0}]}, "ground_state": {"method": "r²SCAN+U", "program": "dft", "energy_above_hull_meV_per_atom": 48}, "notes_on_the_results": {"notes": ["By their coarse meshes of k-points, the list's energies can be several meV off.", "The polarisation is averaged over about 0.1 eV, and is negative since it favours the minority spin.", "The crystal's relaxation began in space group P-62m with 20 atoms in the primitive cell, and didn't keep that symmetry.", "The magnetic order is undecided, since the runs disagree on how the lowest states rank. The values are for one of them. The opposed moments on Np are too small to count in the order's name, and over 0.5 μB they would make it ferrimagnetic.", "This is the lowest state found from nine collinear starts. The list's distances and energies, per magnetic atom, are from rougher runs with fewer k-points, on the structure relaxed from parallel spins. With the two compared states relaxed and with the full k-points, the lowest of them no longer lies lower. The list leaves out further states, from +3.2 up. The atoms that count as magnetic here are half of the Np.", "The electrons with a U may settle in several states, and this is the lowest that a search found in this cell. The orbitals with a U have less symmetry than the starting structure, and the atoms were free to follow.", "The ground state's Fermi level lies less than 0.1 eV above a gap of about 0.5 eV, with 1 electron between them for every 40 atoms, and about 0.1 eV below a gap of about 1.1 eV, with 2 holes between them for every 40 atoms. It is a half-metal, with its gap in the majority spin.", "The crystal comes out as a metal with its U, which suits insulators: a U favours moments, and an order of charges or orbitals that would open a gap can be missed."]}}